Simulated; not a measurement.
{"formula": "CsRb2SiF7", "space_group": "P4/mbm", "property": "spin–orbit splittings at the band edges", "method": {"name": "r²SCAN with spin–orbit coupling", "program": "dft", "known_error": "In our tests on 11 semiconductors with no atom heavier than tellurium, r²SCAN's split-off energies were typically 5% under the measured ones (in Carrier and Wei, arXiv:cond-mat/0403409), while its gaps are usually too narrow, and its spin splittings have had only one test against measurement (Sakano et al., arXiv:1205.3005)."}, "notes": ["The bands, and so the gap, were made self-consistent with spin–orbit coupling, with no atom moved.", "The crystal has an inversion, which with time reversal keeps every level twofold, so no band's spins are split.", "The remaining notes are on the crystal's structure and ground state.", "The gap of a halide in r²SCAN is typically 25 to 35% too narrow, by our tests."], "structure": {"cell": {"a": 8.031, "c": 5.859}, "sites": [["Cs", "2a", 0, 0, 0], ["Rb", "4h", 0.1935, 0.6935, 0.5], ["Si", "2d", 0, 0.5, 0], ["F", "2b", 0, 0, 0.5], ["F", "4g", 0.1488, 0.6488, 0], ["F", "8k", 0.3948, 0.8948, 0.2068]], "relaxed_in": "r²SCAN", "starting_structure": "a measured one from the Crystallography Open Database"}, "values": {"r²SCAN_gap_without_the_coupling_eV": 6.63, "r²SCAN_gap_with_the_coupling_eV": 6.62, "valence_top_at": "Γ", "conduction_bottom_at": "Γ", "valence_spin_splitting_meV": 0, "valence_spin_splitting_coefficient_α_eV_Å": 0, "conduction_spin_splitting_meV": 0, "conduction_spin_splitting_coefficient_α_eV_Å": 0}, "ground_state": {"method": "r²SCAN", "program": "dft", "energy_above_hull_meV_per_atom": 0, "magnetic_order": "none"}, "notes_on_the_results": {"notes": ["Without the coupling, neither edge is a threefold level that lies clear of the other bands, so no split-off energy is given."]}, "run_times": {"this_property": ["r²SCAN+SOC single point with band energies (22 atoms, 24 k-points, with a search for the band edges over many further k-points): 16 s on 16 vCPUs (AMD EPYC)."]}}